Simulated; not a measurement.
{"formula": "Ti4Ta2C3Sb3", "space_group": "C2/c", "property": "relaxed structure and formation energy", "method": {"name": "r²SCAN", "program": "dft", "known_error": "On compounds other than oxides and halides in our tests, it missed measured formation enthalpies by 0.06 eV per atom and volumes by 1.6% on average. Its competing phases and elements may have used any of our builds. Put on one zero, their energies agreed within 0.13 meV per atom in nine of ten, but about one magnetic run in fifty ended in another state."}, "notes": ["A learned potential took the relaxation's first steps, and DFT finished it. No distortion of lower symmetry was looked for, except any that an order of spins or orbitals brings, so the crystal may be unstable against one.", "The values with spin–orbit coupling rest on a further run, with no atom moved. All the others leave it out.", "The hull is built from a list of measured and predicted phases of these elements, in the same method. Most of those were relaxed by a learned potential and then loosely by DFT, which in a few left the potential's cell as it was.", "In our tests the cohesive energies of 22 transition metals missed by 0.4 eV per atom on average, and a compound carries its elements' errors in proportion.", "The states at the Fermi level are averaged over about 0.1 eV.", "A label such as Ti1 counts that element's sites, in the structure's order.", "Our list of phases has no other structure of this formula, so none was compared."], "values": {"formation_energy_eV_per_atom": -0.665, "energy_above_hull_meV_per_atom": 62, "cohesive_energy_eV_per_atom": 6.09, "band_gap_eV": 0.0, "states_at_fermi_level_per_eV_per_atom": 0.5, "unenhanced_sommerfeld_coefficient_mJ_per_K2_per_mol_of_atoms": 1.18, "density_g_per_cm3": 8.68, "volume_Å3_per_atom": 15.22, "magnetic_order": "none", "formation_energy_with_spin_orbit_eV_per_atom": -0.664, "band_gap_with_spin_orbit_eV": 0.0, "states_at_fermi_level_with_spin_orbit_per_eV_per_atom": 0.5, "dimensions_of_bonding": 3, "is_polar": false, "nearest_neighbours_Å": {"Ta–C": 2.16, "Ti–C": 2.16, "Ti–Sb": 2.85}, "neighbours": {"Ti1 and Ti2": "3 C at 2.16 to 2.20 Å, 3 Sb at 2.85 to 2.87 Å, 5 Ti (2 at 2.86 and 3 at 3.28 to 3.35 Å) and 4 Ta (1 at 2.87 and 3 at 3.28 to 3.34 Å)", "Ta": "3 C (1 at 2.16 and 2 at 2.20 Å), 8 Ti (2 at 2.87 and 6 at 3.28 to 3.34 Å), 1 Ta at 2.88 Å and 3 Sb (1 at 2.89, 1 at 2.90 and 1 at 2.91 Å)", "C1": "2 Ta at 2.16 Å and 4 Ti at 2.20 Å [CTa₂Ti₄ octahedron, angles 81 to 99°]", "C2": "4 Ti (2 at 2.16 and 2 at 2.20 Å) and 2 Ta at 2.20 Å [CTi₄Ta₂ octahedron, angles 81 to 99°]", "Sb1 and Sb2": "4 Ti at 2.85 to 2.87 Å, 2 Ta at 2.89 to 2.91 Å and 6 Sb at 3.28 to 3.35 Å"}, "lowest_mixture_of_other_formulas": [{"formula": "Ti3Ta3C5", "space_group": "Cm", "share_of_atoms": 0.458, "formation_energy_eV_per_atom": -0.912, "structure_is_from": "our own calculations"}, {"formula": "TiSb", "space_group": "P6_3/mmc", "share_of_atoms": 0.25, "formation_energy_eV_per_atom": -0.567, "structure_is_from": "the Materials Project"}, {"formula": "TiSb2", "space_group": "I4/mcm", "share_of_atoms": 0.188, "formation_energy_eV_per_atom": -0.417, "structure_is_from": "the Materials Project"}, {"formula": "TiTa2C2", "space_group": "R-3m", "share_of_atoms": 0.104, "formation_energy_eV_per_atom": -0.853, "structure_is_from": "our own calculations"}], "energy_above_that_mixture_meV_per_atom": 62}, "structure": {"cell": {"a": 9.91, "b": 5.724, "c": 13.292, "beta": 104.4}, "sites": [["Ti", "8f", 0.1111, 0.0792, 0.0836], ["Ti", "8f", 0.2201, 0.0856, 0.4165], ["Ta", "8f", 0.0578, 0.4148, 0.9178], ["C", "4c", 0.25, 0.25, 0], ["C", "8f", 0.084, 0.2483, 0.5], ["Sb", "4e", 0, 0.9216, 0.25], ["Sb", "8f", 0.169, 0.4144, 0.2497]], "relaxed_in": "r²SCAN", "before_relaxation": {"source": "a calculated one from the Open Quantum Materials Database", "space_group": "C2/c", "cell": {"a": 9.914, "b": 5.724, "c": 13.414, "beta": 104.29}, "sites": [["Ti", "8f", 0.1108, 0.0792, 0.0827], ["Ti", "8f", 0.2203, 0.0858, 0.4174], ["Ta", "8f", 0.0581, 0.4145, 0.918], ["C", "4c", 0.25, 0.25, 0], ["C", "8f", 0.0835, 0.2495, 0.5], ["Sb", "4e", 0, 0.9231, 0.25], ["Sb", "8f", 0.1695, 0.4144, 0.2496]]}}, "notes_on_the_results": {"notes": ["Through its 3 C, each Ti shares edges with 2 Ti and 1 Ta, and corners with 5 Ti (Ti–C–Ti 98 to 180°) and 4 Ta. Through its 3 C, Ta shares edges with 2 Ti and 1 Ta, and corners with 8 Ti and 1 Ta (Ta–C–Ta 180°). That count leaves out Sb.", "The formation energy is relative to ω-Ti (lower in r²SCAN than its usual form), bcc Ta, graphite and rhombohedral Sb.", "No lower state came from starting with parallel or opposed spins."]}, "run_times": {"relaxation_and_ground_state": ["The learned potential PET-MAD, first guess at the structure, which DFT may not use (24 atoms): 16 s on 4 vCPUs (AMD EPYC).", "r²SCAN single point, 13 runs: from 12 s (24 atoms, 96 k-points, light settings) to 55 s (24 atoms, 100 k-points, spin-polarised, light settings) on 16 vCPUs, summing to 6.6 min.", "r²SCAN relaxation, 2 runs (24 atoms): 32 s (120 k-points, 6 steps) and 55 s (300 k-points, 5 steps) on 16 vCPUs (Intel Xeon).", "r²SCAN single point with band energies (24 atoms, 144 k-points, bands at 193 k-points): 30 s on 16 vCPUs (AMD EPYC).", "r²SCAN single point with density of states (24 atoms, 50 k-points, 400-point k-mesh for the density of states): 17 s on 16 vCPUs (AMD EPYC).", "r²SCAN+SOC single point with density of states (24 atoms, 50 k-points, 400-point k-mesh for the density of states): 1.7 min on 16 vCPUs (Intel Xeon).", "Together these used 2.8 vCPU-hours."]}}